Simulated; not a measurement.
{"formula": "La2Pt7Al12", "space_group": "P-6", "property": "orbital make-up of the electronic states", "method": {"name": "r²SCAN, with Löwdin's projections of the states", "program": "our DFT code", "known_error": "In our tests on 61 crystals, our DFT code and VASP agreed within 0.05 eV on a centre and 1 point on a share nine times in ten, but another choice of orbitals often changes a share by 10 to 60% of itself, and typically moves a centre by 0.1 eV, or by 0.3 for an early metal's d and 0.7 for a metal's p."}, "notes": ["Our DFT code projects the states on free atoms' orbitals, made orthogonal by Löwdin's method, and our own script averages over energy, so counts and shares are approximate.", "A shell's centre is the mean energy of the middle 80% of its filled states, over all its element's atoms, and its marks are the means around their 10% and 90% points. Its count includes its share of the bonds, so a formally empty shell has one too.", "Energies are from the Fermi level, and states are counted down to −12 eV, or −17 for La 5d and Al 3p. A shell may have gaps between its marks, so its centre is a mean and needn't be a level. Weight in a distant band can pull a mark far out, and the centre too.", "Densities of states are of both spins, and are converged to about 5%, except beside narrow peaks and in dips. Those at the Fermi level are averaged over about 0.1 eV, so beside a steep edge they take in its tail.", "The rest of the states lies in shells that aren't named, such as most elements' outer s, or in no orbital, as between the atoms. Most metals' empty p shells aren't projected on, so their neighbours' counts and shares take in part of that weight.", "The d shell of La is wide enough to take in part of the neighbours' states, so its weight in the filled states and at the Fermi level can be too high.", "The f shell of La is empty in the free atom, so its count is mixed in from other states, and its weight in the filled states and at the Fermi level depends much on the projection.", "These states are calculated without spin–orbit coupling, which would split Pt 5d."], "structure": {"cell": {"a": 9.963, "c": 4.207}, "sites": [["La", "1a", 0, 0, 0], ["La", "1d", "1/3", "2/3", 0.5], ["Pt", "1e", "2/3", "1/3", 0], ["Pt", "3j", 0.0293, 0.4477, 0], ["Pt", "3k", 0.2499, 0.2381, 0.5], ["Al", "3j", 0.1377, 0.7506, 0], ["Al", "3j", 0.3786, 0.2036, 0], ["Al", "3k", 0.0208, 0.2811, 0.5], ["Al", "3k", 0.5406, 0.4182, 0.5]], "relaxed_in": "r²SCAN", "starting_structure": "a calculated one from the Alexandria database"}, "values": {"filled_shells": {"La 5d": {"electrons_per_atom": 2.2, "centre_eV": -2.81, "lower_mark_eV": -6.7, "upper_mark_eV": -0.4}, "La 4f": {"electrons_per_atom": 0.2, "centre_eV": -2.1, "lower_mark_eV": -5.2, "upper_mark_eV": -0.3}, "Pt 5d": {"electrons_per_atom": 9.0, "centre_eV": -4.3, "lower_mark_eV": -6.0, "upper_mark_eV": -2.7}, "Al 3p": {"electrons_per_atom": 2.1, "centre_eV": -4.03, "lower_mark_eV": -8.2, "upper_mark_eV": -0.7}}, "states_at_the_fermi_level_per_eV_per_atom": 0.24, "mean_states_per_eV_per_atom_in_ranges_from_the_fermi_level": {"−1.5 to 0 eV": 0.37, "−0.3 to 0 eV": 0.28, "0 to 0.3 eV": 0.24, "0 to 1.5 eV": 0.28}, "shares_at_the_fermi_level_percent": {"Al 3p": 45, "La 5d": 19, "Pt 5d": 19, "La 4f": 2, "the rest": 15}, "states_at_the_fermi_level_per_eV_per_atom_of_its_element": {"La 5d": 0.47, "La 4f": 0.05, "Pt 5d": 0.13, "Al 3p": 0.19}}, "ground_state": {"method": "r²SCAN", "program": "our DFT code", "energy_above_hull_meV_per_atom": 24, "magnetic_order": "none"}, "notes_on_the_results": {"notes": ["Within 1.5 eV of the Fermi level the density of states, per eV and atom and averaged over about 0.1 eV, is highest (0.48) at −0.80 eV. Within 1.5 eV of the Fermi level it is lowest (0.23) at +0.05 eV."]}, "run_times": {"this_property": ["Our DFT code, r²SCAN single point with density of states (21 atoms, 144 k-points, 1,024-point k-mesh for the density of states): 45 s on 16 vCPUs (AMD EPYC)."]}}